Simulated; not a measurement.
{"formula": "Ag6MnF12", "space_group": "R-3", "property": "lattice thermal conductivity", "of": {"temperature_K": 600}, "method": {"name": "the phonons' Boltzmann equation with three-phonon, four-phonon and isotope scattering but none by electrons or spins, and wave-like tunnelling between branches, on forces from r²SCAN+U", "program": "The DFT code, phono3py 4.13 and FourPhonon 1.3, with our own scripts for the force constants", "known_error": "In our tests near 300 K, some in PBEsol, crystals that were too anharmonic for this method or had imaginary modes came out at 0.3 to 4 times the measured value."}, "notes": ["The crystal is taken as perfectly ordered, and any mixing of its elements on one kind of site, as in a solid solution, would usually lower the conductivity, and greatly if their masses differ widely.", "The forces are those of the ferromagnetic state that was calculated, at 0 K. Heat that the spins carry is left out, and so is their scattering of phonons. That scattering would lower the lattice's part, above all where the spins are disordered. In r²SCAN+U the crystal has no gap, or one of under 0.1 eV. Heat that electrons carry, which is most of a good metal's, is left out, and so is their scattering of phonons. In our test, InAs, InSb and black phosphorus, whose calculated gaps are under 0.1 eV, came within 13% of their measured conductivities. Cu, TiC and θ-TaN came within 15% of the lattice's part in published calculations that have that scattering, but W was 4 times as high. Al was about 2 to 3.5 times as high as published even without it. TiN, HfN, TaC and NbC, which were checked for their high values, were 4 to 9 times as high as published lattice parts.", "An element's sites are numbered in the order in which the structure lists them.", "The supercells' electrons are smeared by 0.2 eV, which weakens any anomaly that comes from the Fermi surface.", "Wavevectors q are in the reciprocal axes of the conventional cell.", "The remaining notes are on the crystal's structure and ground state.", "r²SCAN+U can choose the wrong magnetic order, or give one to a crystal that really has none."], "caution": "Some of these results are doubtful; see the notes after them.", "values": {"conductivity_W_per_m_K": null}, "structure": {"cell": {"a": 10.016, "c": 9.534}, "sites": [["Ag", "18f", 0.0436, 0.2476, 0.6531], ["Mn", "3a", 0, 0, 0], ["F", "18f", 0.0224, 0.2342, 0.4001], ["F", "18f", 0.0562, 0.1707, 0.8917]], "relaxed_in": "r²SCAN+U (U = 1.7 eV on Mn)", "starting_structure": "a calculated one from the Alexandria database"}, "ground_state": {"method": "r²SCAN+U", "program": "dft", "energy_above_hull_meV_per_atom": 7, "magnetic_order": "ferromagnetic"}, "notes_on_the_results": {"notes": ["The conductivity isn't settled, since in displacements as large as thermal motion's at 600 K the cubic forces are 36.8% of the harmonic ones, and we trust force constants of the lattice at rest only up to 30%. The fitted force constants give no imaginary phonon.", "Its phonons' widths are on average 54.2% of their frequencies, counting none as over 100%, where we trust this perturbation theory only up to 8%. Without four-phonon scattering, whose calculated rates are unsure once they are so high, the mean width would be 23.4%. The solution itself came to 0.59 W/(m K), as a mean over directions. That and the figures below may be far off, and count as no values. In our tests, crystals that were too anharmonic mostly came out at 0.4 to 0.9 times their measured conductivities, but CuI at 4 times. The force constants were fitted to the forces in 74 randomly displaced supercells, without the long-range forces of Born charges, which need a gap.", "By direction, the solution came to 0.62 W/(m K) in the plane of a and b, and 0.52 along c.", "The heat capacity is 2.77 MJ/(m³ K). In displacements as large as classical thermal motion's, the cubic forces are 37% of the harmonic ones. The strongest bonds set that figure, which says little of a loosely held atom. Over all the modes, most of which carry little heat, the phonons' widths are on average 54.2% of their frequencies, and would be 23.4% without four-phonon scattering. Four-phonon collisions make 53% of the scattering of those that carry the heat.", "Half of the heat is carried by phonons below 28 cm⁻¹, and nine tenths below 206, in a spectrum that reaches 574 and whose widest gap runs from 481 to 562. Half is carried by free paths of over 0.79 nm, in modes that hold 0.73% of the heat capacity. Half is carried by phonons that are faster than 1.2 km/s, and half by those that live longer than 0.51 ps. These medians follow whichever modes still carry the heat, so more scattering can raise them.", "By frequency, in steps of 50 cm⁻¹ from zero, the shares of the heat are 69, 12, 7, 2, 3, 1, 1 and 4%, with 1% above 400. By branch, counted from the lowest at each wavevector, the first 6 carry 28, 21, 15, 2, 2 and 1%, and the other 51 together 31%.", "These are the 8 modes with the largest shares of the heat on this mesh of 375 wavevectors, each with its number of equivalent wavevectors, its frequency, speed and lifetime, and their joint share: branch 1 at q = (1/5, 0, 0), ×6, 9 cm⁻¹, 1.2 km/s, 6.9 ps, 7.8%; branch 3 at q = (0, 0, 1/5), ×2, 27 cm⁻¹, 3.8 km/s, 1.1 ps, 4.2%; branch 3 at q = (1/5, 0, 1/5), ×6, 36 cm⁻¹, 3.0 km/s, 0.57 ps, 3.6%; branch 1 at q = (1/5, 0, 1/5), ×6, 13 cm⁻¹, 1.2 km/s, 3.0 ps, 3.4%; branch 3 at q = (1/5, 0, 0), ×6, 28 cm⁻¹, 3.4 km/s, 0.32 ps, 3.0%; branch 2 at q = (1/5, 0, 0), ×6, 11 cm⁻¹, 1.4 km/s, 1.8 ps, 2.8%; branch 1 at q = (0, 1/5, 1/5), ×6, 13 cm⁻¹, 1.2 km/s, 2.4 ps, 2.6%; branch 3 at q = (0, 1/5, 1/5), ×6, 37 cm⁻¹, 3.2 km/s, 0.31 ps, 2.2%. The modes nearest Γ also stand for the longer waves that the mesh misses, so their shares, and those of the lowest frequencies, depend on the mesh. The four-phonon rates are sampled at random, so the lifetime and share of a mode that is scattered mostly that way can be far off.", "It would be 16% higher without four-phonon scattering, the same with one isotope of each element, and the same by relaxation times. Tunnelling between modes gives 91% of it, or 0.54 W/(m K), which is left out of the shares of the heat above. In grains of 100 nm, whose walls scatter every phonon, it is 0.59 W/(m K), or 100% as much. That includes 0.54 W/(m K) of tunnelling, which was calculated again with the walls' scattering added to the modes' widths. Of the heat in those grains, tunnelling aside, half is carried below 28 cm⁻¹ and nine tenths below 209, and the lowest three branches carry 64%. With tunnelling, the conductivity within such a grain is 0.62 W/(m K) along a, 0.62 along b and 0.52 along c. Tunnelling isn't calculated again for the mean values without four-phonon scattering and with one isotope of each element, but is held at 0.54 W/(m K).", "By the fitted force constants, the lowest optical mode at Γ is 44 cm⁻¹, moving the atoms mostly perpendicular to c, with 52% of its kinetic energy on F (39% on F2 and 13% on F1) and 48% on Ag; and the lowest mode of the waves that double the cell, at q = (0, 1/2, 1), is 26 cm⁻¹, moving the atoms mostly perpendicular to c, with 63% of its kinetic energy on Ag and 37% on F (20% on F2 and 17% on F1). Under 40 cm⁻¹ the fit can be off by tens of cm⁻¹, and can hide a weak instability. A mode can be low because its atoms are heavy, so these shares needn't show which atom is held most loosely.", "At 600 K its phonons are strongly damped. Heat then also shifts their frequencies, which is left out, and can change the value by a third or more.", "A separate calculation of its harmonic spectrum, by frozen waves, found no imaginary mode at its own wavevectors.", "The remaining notes are on the crystal's structure and ground state.", "The ground state's Fermi level lies about 0.3 eV below a gap of about 0.9 eV, with 2 holes between them for every 19 atoms.", "The crystal comes out as a metal with its U, which suits insulators: a U favours moments, and an order of charges or orbitals that would open a gap can be missed."]}, "run_times": {"this_property": ["Drawing of randomly displaced supercells: 3 s on 4 vCPUs (AMD EPYC).", "r²SCAN+U single point, 78 runs (spin-polarised): from 32 s (57 atoms, 18 k-points) to 10 min (95 atoms, 18 k-points) on 16 vCPUs, summing to 3.8 h.", "phono3py and FourPhonon, phonon Boltzmann transport with three-phonon scattering and randomly sampled four-phonon processes, after a fit of force constants to given forces (19 atoms, 375 three-phonon q-points): 3.4 min on 16 vCPUs (AMD EPYC).", "Together these used 61 vCPU-hours."]}}